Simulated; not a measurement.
{"formula": "BiAlSe3", "space_group": "Ama2", "property": "lattice thermal conductivity", "of": {"temperature_K": 300}, "method": {"name": "harmonic phonons by finite displacements in r²SCAN+rVV10", "program": "Our DFT code for the forces and phonopy 4.13 for the interpolation, with our own scripts for the force constants and sums", "known_error": "In our tests of r²SCAN, 11 of 136 crystals with a measured structure had an imaginary mode, and in 7 crystals whose lowest mode was at 20i to 73i cm⁻¹, VASP's lay within 9 cm⁻¹ of it."}, "notes": ["Wavevectors q are in the reciprocal axes of the conventional cell. After ≡ comes the shortest equivalent one.", "The vibrations are calculated without spin–orbit coupling, which can shift them with such heavy atoms.", "The remaining notes are on the crystal's structure and ground state.", "Without spin–orbit coupling, the gap in r²SCAN+rVV10 of a compound of Pb, Bi or Po can be far wider than the real one, as it is in PbTe and Bi₂Te₃.", "With spin–orbit coupling a gap in r²SCAN+rVV10 is usually too narrow, so it needn't be nearer the real one than the gap without."], "values": {"conductivity_W_per_m_K": null}, "structure": {"cell": {"a": 4.016, "b": 22.27, "c": 6.526}, "sites": [["Bi", "4b", 0.25, 0.1628, 0], ["Al", "4b", 0.25, 0.3827, 0.0562], ["Se", "4b", 0.25, 0.0699, 0.7061], ["Se", "4b", 0.25, 0.286, 0.2143], ["Se", "4b", 0.25, 0.4079, 0.7059]], "relaxed_in": "r²SCAN+rVV10", "starting_structure": "a calculated one from the Alexandria database"}, "ground_state": {"method": "r²SCAN+rVV10", "program": "our DFT code", "energy_above_hull_meV_per_atom": 32, "magnetic_order": "none"}, "notes_on_the_results": {"notes": ["No conductivity was calculated, since the Boltzmann equation needs every phonon to be real.", "There are imaginary modes at 1 of the 6 wavevectors that were calculated. The lowest calculated mode is 11i cm⁻¹ at the zone-boundary point q = (0, 0, 1) ≡ (0, 1, 0). It has 52% of its kinetic energy on Se and 42% on Bi, and moves the atoms mostly along c. So the crystal would probably distort at 0 K, unless zero-point motion prevents it. Heat can make such a structure stable, which harmonic phonons can't show."]}, "run_times": {"this_property": ["Our DFT code, r²SCAN+rVV10 single point (10 atoms, 96 k-points): 31 s on 4 vCPUs (Intel Xeon).", "Our DFT code, r²SCAN+rVV10 single point, 81 runs: from 10 s (10 atoms, 96 k-points) to 33 s (20 atoms, 48 k-points) on 16 vCPUs (AMD EPYC), summing to 28 min.", "Our DFT code, r²SCAN DFPT permittivity and Born charges with their ground state (10 atoms, 60 k-points, further k-points of its own for the field's response): 22 s on 16 vCPUs (AMD EPYC).", "phonopy, phonon spectrum and thermal properties from given force constants (10 atoms): 3 s on 4 vCPUs (AMD EPYC).", "phonopy, phonon density of states from given force constants (10 atoms): 2 s on 4 vCPUs (AMD EPYC).", "Together these used 7.7 vCPU-hours."]}}